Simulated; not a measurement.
{"material": "amorphous SiO₂/largely crystalline HfO₂ with an oxide layer of 75% Ca and 25% P", "family": "dipole layers between amorphous silica and largely crystalline hafnia", "design": {"dopant": "P", "codopant": "Ca", "share": 75}, "added_cations_1e14_per_cm2": {"Ca": 5.44, "P": 1.81}, "method": "Learned potentials made this structure. NEP89 quenched the two films, and PET-MAD relaxed them, and then, with every mass set to 25 u, melted the middle of the stack at 5000 K, held it at 3200 K for 4.5 ps, cooled it to 1400 K in 9 ps and then to 100 K, and relaxed it. r²SCAN at 500 eV (PAW, Γ point, dipole correction) then relaxed it for up to 12 steps, towards 0.12 eV/Å. Atoms tagged 0 stayed where the potentials put them, and those tagged 2 moved as one body. The undoped stacks' and crystalline oxides' values were calculated beforehand in the DFT code, with the same PAW files. A threshold shift is the vacuum step of a blank, which is the same stack with a layer of HfO₂, less this stack's. In trials with P alone, no chain of bonds joined the silica to the hafnia in 3 of 16 cells. The shift of such a cell is that of two separate faces with the oxide between them, and not of a bonded gate stack.", "check_against_measurements": "This method missed its check: for six elements, differences between mean shifts were 0.32 V off, where 0.25 was allowed and predicting no change gives 0.44. That supports a large change's direction, and not its size. The other quantities are unchecked. No measured shift was compared for Ca. No measured shift was compared for P.", "limits": "There is no silicon channel, gate metal or fixed charge, and the layer was put at the interface by hand. The potentials have no explicit long-range electrostatics. PET-MAD's energies favour large dipoles more than r²SCAN's do, so it probably exaggerates differences between layers. The slab's free faces can set its gap. The melt's height is fixed by an assumed volume for each oxide, which the added thickness mostly repeats.", "note": "This is one small glass. Its step scatters from glass to glass by 0.6 to 1.2 V, depending on the layer, so only the mean of many is a prediction. A state's shares are as the DFT code divides it among the atoms, and another division would give other shares.", "zero_of_the_shifts": "The blank only adds HfO₂ to HfO₂, which should shift nothing, yet its vacuum step lies 0.26 ± 0.05 V from that of the stack with no layer, for an unknown cause. So the zero of these shifts is unsure by about that much, and those from the blank were mostly more negative than the measured ones.", "threshold_shift_of_all_cells_V": {"mean": -0.69, "standard_error": 0.088, "cells": 128, "mean_from_the_stack_with_no_layer": -0.425}, "r2SCAN": {"vacuum_step_hafnia_less_silica_eV": -0.265, "slab_gap_eV": 3.601, "highest_filled_state_shares": {"O": 0.95, "Si": 0.02, "Hf": 0.01, "Ca": 0.01, "P": 0.0}, "lowest_empty_state_shares": {"O": 0.63, "Si": 0.36, "Hf": 0.0, "Ca": 0.01, "P": 0.0}, "threshold_shift_V": -0.79, "largest_force_left_eV_per_angstrom": 0.203, "dopants": {"Ca": {"effective_coordination_number": 4.55, "oxygen_bond_angstrom": 2.332, "share_of_its_oxygens_on_Si": 0.5, "share_of_its_oxygens_on_Hf": 0.54}, "P": {"effective_coordination_number": 3.94, "oxygen_bond_angstrom": 1.539, "share_of_its_oxygens_on_Si": 0.0, "share_of_its_oxygens_on_Hf": 0.75}}, "Si_O_Si_bridges": 41, "oxygens_on_one_Si": 13, "O_O_bonds": 0}, "structure_from_the_learned_potentials": {"cell_angstrom": [10.5, 10.5, 29.0], "elements": "O Si O O O Si Si Si Si O O Si O O Si O O Si O O O Si O O O O O Si Si Si O O O O O Si O Si O Si O O O Si Si O O O Si Si O O Si O Si O O O O O O Si O O Si O O O O O O Si Hf O O Hf O Hf O Hf O O Hf O Hf O O O O O Hf Hf Hf O O Hf O O O Hf O Hf O Hf O O O O Hf Hf Hf Hf O Hf O O O Hf O O O O O Hf O Hf O O O O Hf O O O O Hf O O O O O Hf O O Ca O Ca Ca O O O P O O O Ca Ca O O O O P Ca", "tags": "0001011010000111101011011110001101000101110000011001111010000110010101112222112111222211111122212211222211112211122221122121221111122111212222111111111111111111111", "positions_angstrom": [[9.705, 2.914, 5.262], [5.353, 4.503, 6.673], [2.316, 9.972, 5.787], [5.826, 3.769, 10.639], [0.91, 6.389, 7.602], [8.666, 5.639, 13.416], [5.086, 9.241, 11.393], [0.956, 6.766, 6.003], [2.67, 7.436, 11.387], [6.154, 0.969, 7.868], [7.594, 1.298, 5.7], [10.492, 2.656, 8.412], [0.578, 3.699, 7.317], [8.363, 8.303, 10.384], [4.582, 2.7, 10.986], [1.737, 7.291, 10.034], [1.908, 8.055, 12.636], [9.18, 1.547, 6.038], [5.407, 10.019, 9.978], [6.654, 5.392, 6.293], [0.716, 4.589, 11.549], [3.346, 3.894, 15.634], [1.204, 1.643, 8.79], [9.226, 2.873, 16.435], [8.403, 7.074, 12.69], [4.33, 1.824, 9.636], [10.078, 5.586, 14.147], [7.882, 5.614, 7.299], [3.874, 9.891, 6.323], [2.011, 6.292, 8.788], [7.37, 5.194, 14.272], [6.671, 6.197, 10.068], [5.508, 2.968, 6.156], [3.111, 3.31, 11.303], [10.183, 0.298, 5.689], [0.75, 9.684, 6.252], [4.953, 0.424, 5.62], [8.107, 6.916, 9.614], [9.308, 1.839, 7.637], [2.244, 4.616, 11.027], [5.433, 7.975, 16.869], [5.079, 2.081, 12.365], [0.666, 5.363, 5.18], [6.073, 1.426, 6.302], [3.725, 6.947, 6.486], [9.153, 5.271, 6.454], [5.13, 4.514, 8.294], [2.187, 4.812, 9.406], [9.756, 4.574, 10.83], [10.303, 4.247, 5.995], [4.221, 5.457, 6.028], [9.884, 3.316, 9.77], [1.317, 0.082, 9.097], [9.019, 9.637, 12.678], [6.291, 4.741, 9.422], [3.804, 10.355, 7.887], [8.062, 9.722, 15.178], [2.442, 7.147, 5.55], [4.506, 8.368, 6.248], [0.769, 9.697, 7.885], [0.193, 8.203, 5.786], [8.072, 8.492, 12.008], [6.493, 8.816, 12.084], [7.91, 7.113, 7.949], [4.909, 0.551, 8.837], [4.137, 7.983, 10.991], [7.689, 4.542, 8.52], [1.592, 10.137, 10.527], [3.37, 6.848, 8.082], [4.272, 10.059, 12.49], [9.38, 5.931, 9.996], [8.687, 0.186, 14.026], [0.914, 6.538, 23.381], [0.906, 2.536, 21.813], [0.914, 5.062, 21.998], [4.412, 1.284, 23.394], [0.765, 4.415, 18.286], [4.334, 0.899, 13.959], [2.664, 5.388, 23.814], [0.862, 2.836, 19.472], [4.088, 3.98, 17.148], [7.723, 10.297, 18.328], [6.162, 3.948, 22.287], [6.164, 0.136, 23.82], [0.911, 1.281, 23.393], [7.91, 10.315, 21.999], [6.126, 4.442, 20.114], [2.281, 1.338, 19.876], [4.004, 6.325, 18.904], [1.017, 9.591, 16.031], [6.813, 9.473, 16.675], [4.283, 0.733, 19.984], [7.913, 6.537, 23.384], [4.409, 7.785, 21.806], [0.912, 10.316, 21.992], [8.037, 4.698, 19.562], [2.661, 2.578, 23.768], [7.908, 2.538, 21.808], [2.55, 4.047, 20.178], [1.178, 1.222, 15.876], [6.165, 7.828, 23.761], [7.912, 1.286, 23.392], [4.413, 10.313, 22.005], [2.662, 3.946, 22.292], [9.729, 3.962, 20.27], [7.903, 7.898, 17.374], [6.127, 8.423, 19.804], [5.369, 0.223, 15.56], [6.162, 9.199, 22.289], [9.661, 9.202, 22.278], [8.035, 8.22, 19.269], [4.764, 1.677, 16.998], [0.621, 1.18, 17.901], [4.413, 6.532, 23.389], [2.656, 7.83, 23.759], [9.655, 2.582, 23.77], [7.908, 7.787, 21.799], [0.885, 10.354, 19.452], [4.895, 10.391, 18.216], [9.663, 5.393, 23.812], [4.412, 5.061, 21.998], [0.634, 8.548, 18.317], [9.663, 7.833, 23.749], [4.386, 8.258, 18.598], [4.409, 2.534, 21.808], [2.661, 9.199, 22.284], [8.695, 4.486, 12.081], [6.716, 2.497, 16.529], [6.195, 0.756, 20.566], [9.476, 9.422, 20.165], [4.246, 4.396, 19.207], [9.664, 0.138, 23.809], [6.163, 5.386, 23.812], [2.906, 9.392, 20.016], [7.74, 4.638, 17.468], [8.06, 0.88, 19.948], [2.658, 0.136, 23.812], [2.937, 1.23, 16.753], [7.912, 5.065, 21.996], [0.915, 7.787, 21.795], [6.159, 2.579, 23.763], [9.66, 3.95, 22.293], [10.04, 1.316, 20.106], [3.624, 5.336, 14.975], [6.914, 3.197, 13.22], [2.401, 0.825, 14.171], [10.456, 4.836, 16.299], [5.804, 5.914, 15.934], [4.38, 2.736, 15.008], [7.998, 2.616, 18.705], [0.974, 7.061, 16.275], [1.358, 8.394, 16.925], [2.938, 5.845, 11.818], [1.778, 3.403, 15.594], [8.938, 6.428, 19.52], [0.811, 6.206, 19.688], [1.068, 10.121, 12.804], [7.654, 1.278, 13.543], [4.711, 2.38, 18.929], [2.85, 8.414, 17.249], [10.189, 0.742, 14.377], [7.943, 3.079, 17.185], [1.744, 6.382, 14.143]]}, "structure_after_r2SCAN": {"cell_angstrom": [10.5, 10.5, 29.0], "elements": "O Si O O O Si Si Si Si O O Si O O Si O O Si O O O Si O O O O O Si Si Si O O O O O Si O Si O Si O O O Si Si O O O Si Si O O Si O Si O O O O O O Si O O Si O O O O O O Si Hf O O Hf O Hf O Hf O O Hf O Hf O O O O O Hf Hf Hf O O Hf O O O Hf O Hf O Hf O O O O Hf Hf Hf Hf O Hf O O O Hf O O O O O Hf O Hf O O O O Hf O O O O Hf O O O O O Hf O O Ca O Ca Ca O O O P O O O Ca Ca O O O O P Ca", "tags": "0001011010000111101011011110001101000101110000011001111010000110010101112222112111222211111122212211222211112211122221122121221111122111212222111111111111111111111", "positions_angstrom": [[9.705, 2.914, 5.262], [5.353, 4.503, 6.673], [2.316, 9.972, 5.787], [5.794, 3.782, 10.629], [0.91, 6.389, 7.602], [8.633, 5.697, 13.253], [5.094, 9.243, 11.414], [0.956, 6.766, 6.003], [2.744, 7.406, 11.331], [6.154, 0.969, 7.868], [7.594, 1.298, 5.7], [10.492, 2.656, 8.412], [0.578, 3.699, 7.317], [8.352, 8.356, 10.263], [4.573, 2.68, 10.903], [1.75, 7.286, 10.022], [1.971, 7.967, 12.586], [9.18, 1.547, 6.038], [5.379, 10.078, 10.024], [6.654, 5.392, 6.293], [0.738, 4.624, 11.506], [3.516, 4.054, 15.273], [1.204, 1.643, 8.79], [9.45, 2.952, 16.066], [8.475, 7.166, 12.561], [4.301, 1.87, 9.52], [10.034, 5.609, 13.994], [7.882, 5.614, 7.299], [3.874, 9.891, 6.323], [2.011, 6.292, 8.788], [7.323, 5.316, 14.102], [6.7, 6.197, 10.069], [5.508, 2.968, 6.156], [3.11, 3.28, 11.259], [10.183, 0.298, 5.689], [0.75, 9.684, 6.252], [4.953, 0.424, 5.62], [8.123, 6.923, 9.59], [9.308, 1.839, 7.637], [2.262, 4.588, 10.963], [5.487, 8.24, 16.389], [5.076, 1.923, 12.195], [0.666, 5.363, 5.18], [6.073, 1.426, 6.302], [3.725, 6.947, 6.486], [9.153, 5.271, 6.454], [5.13, 4.514, 8.294], [2.183, 4.792, 9.348], [9.77, 4.607, 10.781], [10.303, 4.247, 5.995], [4.221, 5.457, 6.028], [9.89, 3.337, 9.747], [1.345, 0.082, 9.089], [9.117, 9.75, 12.392], [6.294, 4.748, 9.428], [3.804, 10.355, 7.887], [8.16, 9.861, 14.777], [2.442, 7.147, 5.55], [4.506, 8.368, 6.248], [0.769, 9.697, 7.885], [0.193, 8.203, 5.786], [8.118, 8.573, 11.879], [6.539, 8.862, 12.043], [7.91, 7.113, 7.949], [4.909, 0.551, 8.837], [4.195, 7.977, 10.92], [7.689, 4.542, 8.52], [1.709, 10.104, 10.487], [3.37, 6.848, 8.082], [4.244, 9.922, 12.578], [9.427, 5.968, 9.932], [8.768, 0.366, 13.662], [1.149, 6.558, 22.932], [1.14, 2.556, 21.364], [1.148, 5.081, 21.548], [4.646, 1.304, 22.945], [0.998, 4.512, 17.846], [4.176, 0.978, 13.816], [2.898, 5.408, 23.364], [1.12, 2.908, 18.987], [4.183, 3.973, 16.804], [7.951, 10.352, 17.902], [6.396, 3.968, 21.838], [6.398, 0.156, 23.371], [1.145, 1.301, 22.944], [8.144, 10.335, 21.55], [6.365, 4.51, 19.697], [2.544, 1.426, 19.449], [4.425, 6.381, 18.299], [1.319, 9.719, 15.379], [6.933, 9.633, 16.264], [4.526, 0.844, 19.6], [8.147, 6.557, 22.935], [4.643, 7.805, 21.357], [1.146, 10.336, 21.543], [8.272, 4.77, 19.181], [2.895, 2.598, 23.319], [8.142, 2.558, 21.359], [2.77, 4.165, 19.734], [1.259, 1.526, 15.369], [6.399, 7.847, 23.312], [8.146, 1.306, 22.943], [4.648, 10.332, 21.556], [2.896, 3.966, 21.843], [9.981, 4.037, 19.819], [7.957, 7.919, 16.904], [6.339, 8.509, 19.336], [5.649, 0.46, 15.21], [6.396, 9.219, 21.84], [9.896, 9.222, 21.829], [8.24, 8.296, 18.763], [4.951, 1.822, 16.607], [1.008, 1.347, 17.44], [4.647, 6.552, 22.94], [2.89, 7.85, 23.31], [9.889, 2.602, 23.321], [8.142, 7.807, 21.35], [1.121, 10.441, 19.005], [5.04, 10.531, 17.805], [9.898, 5.412, 23.362], [4.646, 5.081, 21.549], [0.668, 8.899, 17.703], [9.897, 7.853, 23.3], [4.538, 8.383, 18.162], [4.643, 2.554, 21.359], [2.895, 9.218, 21.835], [8.66, 4.556, 11.965], [6.905, 2.674, 16.107], [6.442, 0.828, 20.141], [9.706, 9.48, 19.728], [4.491, 4.482, 18.821], [9.898, 0.158, 23.36], [6.397, 5.406, 23.363], [3.089, 9.422, 19.586], [8.023, 4.723, 17.09], [8.306, 0.923, 19.532], [2.892, 0.156, 23.363], [3.233, 1.251, 15.904], [8.146, 5.085, 21.547], [1.149, 7.807, 21.346], [6.394, 2.598, 23.314], [9.895, 3.97, 21.844], [10.283, 1.402, 19.597], [3.783, 5.533, 14.732], [6.702, 3.228, 13.343], [2.25, 1.202, 13.57], [10.288, 5.219, 16.161], [5.843, 6.186, 15.642], [4.591, 2.976, 14.58], [8.169, 2.676, 18.3], [1.042, 7.226, 15.862], [1.49, 8.586, 16.397], [3.031, 5.803, 11.701], [1.942, 3.594, 15.169], [9.172, 6.496, 19.001], [1.012, 6.186, 19.355], [1.081, 9.992, 12.753], [7.854, 1.5, 13.096], [4.964, 2.488, 18.55], [2.934, 8.498, 16.896], [10.231, 0.901, 14.121], [8.16, 3.162, 16.797], [1.747, 6.195, 13.908]]}, "run_times": ["melt and quench of 2 cells with the learned potential PET-MAD, 64 runs (163 atoms): 2,156 to 5,299 s each on 4 vCPUs (AMD EPYC, Intel Xeon).", "r²SCAN relaxation, 128 runs (163 atoms): 114 to 1,486 s each on 16 vCPUs (AMD EPYC, Intel Xeon).", "HSE06 single point, 4 runs (163 atoms): 415 to 686 s each on 16 vCPUs (AMD EPYC, Intel Xeon)."]}